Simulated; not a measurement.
{"formula": "La2MgTiO6", "space_group": "P2_1/c", "property": "the band gap in LAK, TASK, mTASK or HLE17, semilocal stand-ins for a hybrid", "method": {"name": "a meta-GGA made for gaps, starting from the crystal as relaxed in r²SCAN", "program": "VASP 6.6.1", "settings": {"functional": "mTASK"}, "run_in": "mTASK", "in_general": "Each meta-GGA is self-consistent on the ground state's structure and magnetic order, without spin–orbit coupling. In our tests against measured gaps, mean errors for s–p semiconductors and wide-gap insulators were: TASK +0.1 and −0.5 eV, mTASK +0.4 and +0.5, LAK −0.2 and −2.4, HLE17 −0.3 and −1.7, and r²SCAN −0.6 and −2.5. All were low for oxides with empty d shells, and TASK averaged −0.7 in oxides and fluorides. VASP gives the levels, and our own scripts find the band edges. Any check in GPAW calls Libxc through a wrapper of our own for LAK and HLE17, and makes some of its PAW files afresh."}, "structure": {"cell": {"a": 5.558, "b": 5.588, "c": 9.624, "beta": 125.19}, "sites": [["La", "4e", 0.2562, 0.0323, 0.7495], ["Mg", "2a", 0, 0, 0], ["Ti", "2d", 0.5, 0, 0.5], ["O", "4e", 0.1795, 0.0172, 0.257], ["O", "4e", 0.2632, 0.7084, 0.0403], ["O", "4e", 0.3342, 0.221, 0.042]], "relaxed_in": "r²SCAN", "starting_structure": "a measured one from the Crystallography Open Database"}, "values": {"band_gap_in_mTASK_in_eV": 4.37, "excess_of_the_least_direct_gap_over_the_band_gap_in_mTASK_in_eV": 0}, "notes_on_the_results": {"notes": ["Band gap in mTASK, by VASP, on the structure that r²SCAN gave: 4.37 eV, direct, at Γ.", "Band gap in r²SCAN itself, by our DFT code in the ground state: 3.68 eV, direct, at Γ."]}, "run_times": {"this_calculation": ["VASP, mTASK ground state and band-edge search (20 atoms, 36 k-points): 23 min on 16 vCPUs (AMD EPYC)."]}}